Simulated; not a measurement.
{"formula": "Ba2Ca2As2O", "space_group": "I4/mmm", "property": "electronic permittivity and Born charges", "method": {"name": "HSE06 perturbation theory, with the ions held, on the structure from r²SCAN+rVV10", "program": "dft", "known_error": "In our tests of HSE06 on 19 crystals without moments, the electronic permittivity was typically 2% from the measured one, and at worst 35% too low."}, "notes": ["The indices and the reflectance, at normal incidence, hold well below the gap and above the vibrations, and the polarisability is by Clausius and Mossotti's relation. A single permittivity is a mean over directions, and the single index and the reflectance follow from the mean electronic permittivity. The principal indices are listed lowest first, and the birefringence is their spread.", "Tensors have x along a and y in the plane of a and b, and a Born tensor is that of the atom at its site's listed position, with a row for each direction of the field.", "The structure's stability wasn't tested in HSE06."], "caution": "Some of these results are doubtful; see the notes after them.", "values": {"electronic_permittivity": 7.05, "refractive_index": 2.66, "principal_refractive_indices": [2.516, 2.722, 2.722], "birefringence": 0.206, "reflectance_below_the_gap": 0.205, "electronic_polarisability_Å3_per_formula_unit": 29.7, "electronic_permittivity_tensor": [[7.41, 0, 0], [0, 7.41, 0], [0, 0, 6.33]], "born_charges_e": [{"site": "Ba", "mean": 2.57, "tensor": [[2.7, 0, 0], [0, 2.7, 0], [0, 0, 2.32]]}, {"site": "Ca", "mean": 2.24, "tensor": [[2.67, 0, 0], [0, 1.96, 0], [0, 0, 2.09]]}, {"site": "As", "mean": -3.28, "tensor": [[-3.43, 0, 0], [0, -3.43, 0], [0, 0, -2.97]]}, {"site": "O", "mean": -3.07, "tensor": [[-3.16, 0, 0], [0, -3.16, 0], [0, 0, -2.88]]}]}, "structure": {"cell": {"a": 4.692, "c": 16.899}, "sites": [["Ba", "4e", 0, 0, 0.1691], ["Ca", "4c", 0, 0.5, 0], ["As", "4e", 0, 0, 0.375], ["O", "2a", 0, 0, 0]], "relaxed_in": "r²SCAN+rVV10", "starting_structure": "a calculated one, made by putting other elements into a structure from the Materials Project or the Crystallography Open Database and relaxing it with the learned potential PET-OMat"}, "ground_state": {"method": "r²SCAN+rVV10", "program": "dft", "energy_above_hull_meV_per_atom": 0, "magnetic_order": "none"}, "notes_on_the_results": {"notes": ["Where the gap without exact exchange is narrow or closed, as it is here, HSE06's electronic permittivity can be far off.", "The remaining notes are on the crystal's structure and ground state.", "At its size, the gap in r²SCAN+rVV10 is typically 20 to 40% too narrow, by our tests, and can be under half the real one."]}, "run_times": {"this_property": ["HSE06 single point (7 atoms, 75 k-points): 11 s on 16 vCPUs (AMD EPYC).", "HSE06 DFPT permittivity and Born charges with their ground state (7 atoms, 75 k-points, 144-point k-mesh for the field's response in a reduced basis, 3,840-point k-mesh for the sum of the electric susceptibility, 3×3×3 k-mesh for the exact exchange in that response): 17 min on 32 vCPUs (AMD EPYC).", "Together these used 9.1 vCPU-hours."]}}